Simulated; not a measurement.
{"formula": "C4H14Cl2N2Pd", "space_group": "P2_1/c", "property": "orbital make-up of the electronic states", "method": {"name": "r²SCAN+rVV10, with Löwdin's projections of the states", "program": "our DFT code", "known_error": "In our tests on 61 crystals, our DFT code and VASP agreed within 0.05 eV on a centre and 1 point on a share nine times in ten, but another choice of orbitals often changes a share by 10 to 60% of itself, and typically moves a centre by 0.1 eV, or by 0.3 for an early metal's d and 0.7 for a metal's p."}, "notes": ["Our DFT code projects the states on free atoms' orbitals, made orthogonal by Löwdin's method, and our own script averages over energy, so counts and shares are approximate.", "A shell's centre is the mean energy of the middle 80% of its filled states, over all its element's atoms, and its marks are the means around their 10% and 90% points. Its count includes its share of the bonds, so a formally empty shell has one too.", "Energies are from the valence-band top, and states are counted down to −12 eV. A shell may have gaps between its marks, so its centre is a mean and needn't be a level. Weight in a distant band can pull a mark far out, and the centre too.", "The shares of the highest filled and the lowest empty state are means over any states that are degenerate with them. Those within 0.3 eV can differ, since a flatter band nearby can outweigh that state.", "The rest of the states lies in shells that aren't named, such as most elements' outer s, or in no orbital, as between the atoms. Most metals' empty p shells aren't projected on, so their neighbours' counts and shares take in part of that weight.", "The remaining notes are on the crystal's structure and ground state.", "In a crystal of molecules, the gap in r²SCAN+rVV10 was typically 35 to 45% narrower than by G₀W₀ in our tests."], "caution": "Some of these results are doubtful; see the notes after them.", "structure": {"cell": {"a": 7.579, "b": 5.966, "c": 10.022, "beta": 100.06}, "sites": [["N", "4e", 0.1938, 0.209, 0.1013], ["H", "4e", 0.1344, 0.2161, 0.6741], ["H", "4e", 0.1352, 0.0274, 0.4598], ["H", "4e", 0.301, 0.5445, 0.7368], ["H", "4e", 0.3325, -0.0113, 0.5824], ["H", "4e", 0.3295, 0.1854, 0.4476], ["H", "4e", 0.4119, 0.5046, 0.5957], ["H", "4e", 0.4455, 0.1916, 0.2308], ["Pd", "2a", 0, 0, 0], ["C", "4e", 0.2513, 0.1116, 0.5176], ["C", "4e", 0.3478, 0.0794, 0.1711], ["Cl", "4e", 0.1716, 0.5846, 0.3365]], "relaxed_in": "r²SCAN+rVV10", "starting_structure": "a measured one from the Crystallography Open Database"}, "values": {"filled_shells": {"N 2p": {"electrons_per_atom": 3.6, "centre_eV": -5.62, "lower_mark_eV": -9.1, "upper_mark_eV": -1.7}, "H 1s": {"electrons_per_atom": 0.7, "centre_eV": -5.58, "lower_mark_eV": -10.7, "upper_mark_eV": -3.1}, "Pd 4d": {"electrons_per_atom": 8.8, "centre_eV": -1.28, "lower_mark_eV": -4.2, "upper_mark_eV": -0.1}, "C 2p": {"electrons_per_atom": 3.2, "centre_eV": -5.26, "lower_mark_eV": -7.7, "upper_mark_eV": -3.5}, "Cl 3p": {"electrons_per_atom": 5.6, "centre_eV": -1.94, "lower_mark_eV": -3.7, "upper_mark_eV": -0.3}}, "shares_within_0.3_eV_of_the_valence_band_top_percent": {"Pd 4d": 65, "Cl 3p": 26, "N 2p": 2, "H 1s": 1, "C 2p": 1, "the rest": 6}, "shares_within_0.3_eV_of_the_conduction_band_bottom_percent": {"Pd 4d": 44, "Cl 3p": 23, "N 2p": 17, "H 1s": 4, "C 2p": 1, "the rest": 10}, "shares_of_the_highest_filled_state_percent": {"Pd 4d": 56, "Cl 3p": 40, "N 2p": 1, "C 2p": 1, "the rest": 1}, "shares_of_the_lowest_empty_state_percent": {"Pd 4d": 45, "Cl 3p": 21, "N 2p": 17, "H 1s": 4, "C 2p": 1, "the rest": 11}}, "ground_state": {"method": "r²SCAN+rVV10", "program": "our DFT code", "energy_above_hull_meV_per_atom": 141, "magnetic_order": "none"}, "notes_on_the_results": {"notes": ["What a shell has below the lowest energy that is counted, as in the 2s bands of N, O and F, is left out, so its count can be short. That limit may run through a band here, so the marks and centres of H 1s may depend on it.", "The remaining notes are on the crystal's structure and ground state.", "Its volume ends 7% smaller than in the measured structure from which it began. The calculation leaves out thermal and zero-point expansion."]}, "run_times": {"this_property": ["Our DFT code, r²SCAN+rVV10 single point with density of states (46 atoms, 60 k-points, 480-point k-mesh for the density of states): 62 s on 16 vCPUs (AMD EPYC)."]}}